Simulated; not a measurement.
{"formula": "Sc8Co2In", "space_group": "Imm2", "property": "magnetic moments under pressure", "method": {"name": "r²SCAN, from cells of slightly less and more volume with the shape and atoms relaxed, at 0 K", "program": "dft", "known_error": "In our tests of r²SCAN on three strongly magnetic metals, the net moment's fall with pressure was within 12% of the measured one in two of them, but three times too small in YFe₂, and in 29 crystals whose d ln m/d ln V was 1 or more, another meta-GGA found no magnetic order in half, and typically differed by a factor of two in the rest."}, "notes": ["The remaining notes are on the crystal's structure and ground state.", "r²SCAN puts the magnetic metals Cr, Fe and Co too low in energy beside many of their compounds, so one that has been made can seem unstable, most of all where that element is among its competing phases.", "r²SCAN can give a metal moments that are too large, or that the real one lacks, and can choose the wrong order."], "values": {"log_moment_slope_with_log_volume": 3.03, "hydrostatic_bulk_modulus_GPa": 68.6}, "structure": {"cell": {"a": 4.899, "b": 14.779, "c": 6.338}, "sites": [["Sc", "2a", 0, 0, 0], ["Sc", "2b", 0, 0.5, 0.2422], ["Sc", "4d", 0, 0.1722, 0.6445], ["Sc", "4d", 0, 0.21, 0.1059], ["Sc", "4d", 0, 0.3893, 0.7824], ["Co", "4d", 0, 0.3292, 0.4056], ["In", "2a", 0, 0, 0.443]], "relaxed_in": "r²SCAN", "starting_structure": "a calculated one from the Alexandria database"}, "ground_state": {"method": "r²SCAN", "program": "dft", "energy_above_hull_meV_per_atom": 60, "magnetic_order": "antiferromagnetic"}, "notes_on_the_results": {"notes": ["With 2% less and more volume (steps of 0.02 in ln V), and the shape and atoms relaxed, in the same magnetic order, the pressure changes by +1.42 and −1.32 GPa, which is a bulk modulus of 68.6 GPa. Each 1% of volume changes a by 0.32%, b by 0.34% and c by 0.34%.", "The integral of the spin density's size, which is 0.35 μB per atom, changes by −6.28% when squeezed and by +5.83% when stretched, so d ln m/d ln V is 3.03."]}, "run_times": {"this_property": ["r²SCAN relaxation in a fixed cell, 6 runs (22 atoms, 210 k-points, spin-polarised): from 1.9 min (2 steps) to 4.5 min (4 steps) on 16 vCPUs (Intel Xeon), summing to 19 min."]}}